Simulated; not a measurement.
{"material": "amorphous As₃₉Se₆₁", "family": "selector and phase-change alloys", "design": {"base": "As", "second": "Se", "second_percent": 61, "third": null, "third_percent": 0, "fourth": null, "fourth_percent": 0}, "nominal_atomic_percent": {"As": 39.0, "Se": 61.0}, "method": "One cell of this glass, which learned potentials quenched from the melt and DFT then relaxed. One cell's values scatter about the glass's. The melts were cooled under a load, which was chosen to bring six trial glasses near their measured densities. So fast a quench leaves more disorder than a real glass has, and the composition may really crystallise or unmix. VASP then calculated the cells in r²SCAN+rVV10 at one k-point, without spin. A cell counts as relaxed if no force is over 0.15 eV/Å. A learned potential proposes how the ions follow a strain or a field, and directions in which it slides are pinned. That can leave one cell's modulus a fifth too high. The moduli are Voigt's averages, an upper bound. Neighbours are counted within 0.4 Å of the sum of their covalent radii but not across four-membered rings, and their means are over the atoms. The mean bond length averages each kind of bond's median. The formation energy is from the elements' crystals and molecules, whose runs had their own cutoff and k-meshes, with no correction. The electrons' responses are plain r²SCAN's. The spectrum is of independent electrons on a finer mesh, with the empty bands raised by HSE06's shift. Tauc's line is fitted where α is 100,000 to 400,000 per cm. The index is at 1550 nm, from that spectrum alone. The index leaves out the defects' absorption, below the Tauc gap or under 0.25 eV in r²SCAN. A nearly gapless cell's index can be a fifth from the others'.", "check_against_measurements": {"summary": "Against measurements on chalcogenide films and glasses, this method's mean error, and its root-mean-square error in a change, were: density 3% low and 4% (32 cases, and 1 with no value); Young's modulus 14% low and 20% (32 cases); index 7% high and 11% (18 cases); dielectric constant κ 4% high and 24% (8 cases, and 2 with no value); Tauc gap 22% low and 29% (27 cases). Over amorphous materials of all sorts, they were 1% high and 2% for 50 bond lengths, and 1% high and 13% for 53 coordination numbers. Between like materials the Tauc gap did no better than predicting no change. There were too few cases to judge dielectric constant κ. No formation energy or thermal conductivity was compared.", "properties": {"density": {"bar": "met", "least_change_taken_as_resolved": "10%"}, "Young's modulus": {"bar": "missed, with an error in a change of 20%, against a bar of 13% and 44% for predicting no change", "least_change_taken_as_resolved": "22%"}, "refractive index": {"bar": "missed, with an error in a change of 11%, against a bar of 3.5% and 22% for predicting no change", "least_change_taken_as_resolved": "13%"}, "mean bond length": {"bar": "missed, with an error in a change of 2.7% among films, against a bar of 2% and 22% for predicting no change", "least_change_taken_as_resolved": "4%"}, "mean coordination number": {"bar": "missed, with an error in a change of 13% (15% among films), against a bar of 10% and 69% for predicting no change", "least_change_taken_as_resolved": "17%"}}, "failed": {"Tauc gap, between like materials": "an error in a change of 29%, against a bar of 9% and 24% for predicting no change"}}, "atoms_in_the_cell": {"As": 40, "Se": 62}, "density_g_per_cm3": 4.271, "youngs_modulus_gpa": 10.788, "mean_coordination": 2.392, "mean_bond_length_angstrom": 2.424, "formation_energy_ev_per_atom": -0.029, "bulk_modulus_gpa": 10.749, "shear_modulus_gpa": 4.047, "failures": [], "structure_from_the_learned_potential": {"cubic_cell_side_angstrom": 14.513, "positions_angstrom": {"As": [[8.311, 13.14, 0.036], [9.489, 0.682, 5.693], [2.733, 3.846, 12.217], [4.953, 7.05, 7.203], [1.829, 12.578, 9.6], [1.804, 13.483, 5.987], [2.21, 5.226, 4.006], [11.65, 3.498, 5.901], [7.372, 14.184, 12.517], [8.332, 5.163, 0.897], [11.033, 8.031, 9.76], [7.291, 3.176, 6.43], [5.684, 0.823, 1.289], [13.428, 11.984, 7.488], [13.306, 11.115, 10.906], [10.35, 12.017, 6.738], [9.158, 4.978, 10.445], [14.24, 4.106, 13.58], [0.354, 2.907, 6.761], [6.177, 7.846, 13.571], [5.835, 5.253, 11.029], [1.388, 6.854, 6.984], [5.045, 3.522, 4.039], [3.368, 9.606, 8.47], [5.098, 14.459, 7.154], [12.611, 5.862, 7.789], [10.996, 4.198, 13.266], [12.42, 9.683, 3.564], [13.435, 10.763, 14.472], [2.274, 1.326, 9.386], [6.291, 11.423, 8.298], [3.091, 7.688, 14.299], [0.233, 3.372, 1.386], [14.129, 13.061, 2.93], [7.311, 10.781, 5.251], [0.431, 14.51, 14.488], [7.611, 10.179, 11.069], [9.593, 7.723, 2.527], [10.179, 13.184, 10.702], [7.491, 10.282, 1.501]], "Se": [[9.689, 7.067, 0.165], [2.345, 5.937, 11.073], [9.525, 11.47, 4.547], [7.966, 0.253, 1.757], [5.087, 8.156, 9.355], [12.581, 5.747, 14.207], [1.283, 7.024, 12.836], [11.076, 1.809, 4.286], [5.59, 3.219, 1.689], [1.11, 2.357, 11.201], [7.254, 13.629, 7.858], [0.07, 8.817, 0.775], [6.331, 11.712, 14.466], [0.977, 4.796, 8.246], [10.389, 6.88, 7.729], [1.347, 8.378, 8.874], [12.366, 13.199, 11.733], [7.699, 4.226, 12.228], [4.279, 9.16, 12.81], [8.802, 5.566, 3.254], [5.786, 11.713, 10.669], [4.554, 5.884, 3.83], [1.002, 11.683, 11.71], [7.193, 5.104, 8.981], [6.267, 11.446, 3.221], [12.718, 2.319, 7.721], [0.438, 0.234, 4.477], [9.368, 7.2, 11.296], [0.27, 9.503, 3.0], [5.36, 2.273, 7.576], [1.421, 12.765, 1.342], [11.881, 10.163, 7.215], [11.83, 7.358, 3.327], [5.115, 14.317, 4.728], [12.689, 9.476, 12.568], [13.682, 7.453, 6.325], [7.183, 8.445, 4.624], [6.138, 8.289, 1.429], [11.574, 10.701, 1.523], [13.834, 3.897, 4.831], [12.923, 6.543, 10.083], [9.862, 3.295, 0.646], [2.725, 2.893, 4.311], [3.495, 14.047, 10.531], [3.5, 12.511, 4.618], [4.762, 5.913, 14.033], [9.245, 2.219, 7.569], [13.055, 0.171, 1.48], [0.789, 11.279, 6.12], [0.313, 14.425, 9.082], [8.377, 10.315, 8.77], [4.038, 9.055, 6.201], [1.67, 5.302, 1.633], [7.308, 7.195, 6.582], [12.2, 13.384, 5.95], [7.491, 1.593, 4.635], [9.498, 0.699, 11.87], [4.501, 3.272, 10.677], [12.595, 2.397, 13.064], [1.913, 1.786, 0.705], [9.395, 11.393, 12.144], [5.933, 1.355, 13.442]]}}, "structure_relaxed_by_dft": {"cubic_cell_side_angstrom": 14.532, "positions_angstrom": {"As": [[8.39, 13.172, 14.488], [9.435, 0.709, 5.588], [2.895, 3.806, 12.301], [5.098, 7.023, 7.278], [1.728, 12.513, 9.612], [1.678, 13.471, 5.956], [2.199, 5.304, 3.952], [11.595, 3.539, 5.868], [7.445, 14.259, 12.442], [8.395, 5.107, 0.876], [11.151, 8.048, 9.842], [7.284, 3.271, 6.383], [5.854, 0.834, 1.23], [13.46, 11.987, 7.593], [13.358, 10.956, 10.894], [10.252, 12.012, 6.788], [9.289, 5.025, 10.36], [14.354, 4.123, 13.493], [0.292, 2.949, 6.734], [6.219, 7.928, 13.561], [6.007, 5.165, 11.079], [1.414, 6.901, 7.135], [5.088, 3.617, 3.998], [3.476, 9.574, 8.654], [4.986, 0.056, 7.085], [12.656, 5.878, 7.798], [11.028, 4.081, 13.279], [12.469, 9.636, 3.591], [13.377, 10.666, 14.464], [2.316, 1.263, 9.449], [6.166, 11.613, 8.397], [3.114, 7.689, 14.304], [0.166, 3.465, 1.332], [13.84, 13.172, 2.995], [7.327, 10.837, 5.271], [0.156, 0.039, 0.017], [7.575, 10.068, 11.028], [9.635, 7.744, 2.533], [10.222, 13.017, 10.7], [7.5, 10.385, 1.526]], "Se": [[9.696, 7.083, 0.188], [2.46, 5.864, 11.124], [9.583, 11.334, 4.569], [8.143, 0.282, 1.681], [5.203, 8.078, 9.47], [12.639, 5.765, 13.944], [1.327, 6.996, 12.807], [11.165, 1.77, 4.291], [5.631, 3.23, 1.652], [1.288, 2.232, 11.351], [7.117, 13.789, 7.895], [0.035, 8.766, 0.776], [6.381, 11.81, 14.478], [0.822, 4.806, 8.322], [10.433, 6.956, 7.815], [1.416, 8.399, 9.052], [12.386, 13.025, 11.755], [7.933, 4.129, 12.18], [4.278, 9.157, 12.764], [8.637, 5.649, 3.244], [5.792, 11.681, 10.789], [4.541, 5.955, 3.755], [0.986, 11.61, 11.748], [7.28, 5.118, 8.955], [6.282, 11.545, 3.249], [12.673, 2.422, 7.734], [0.392, 0.273, 4.432], [9.434, 7.211, 11.318], [0.294, 9.512, 2.974], [5.316, 2.375, 7.483], [1.015, 12.695, 1.354], [11.826, 10.248, 7.375], [11.853, 7.304, 3.367], [4.928, 14.429, 4.65], [12.767, 9.29, 12.524], [13.783, 7.578, 6.425], [6.997, 8.555, 4.582], [6.099, 8.428, 1.388], [11.538, 10.594, 1.563], [13.812, 3.996, 4.839], [12.979, 6.44, 10.114], [10.093, 3.379, 0.823], [2.779, 2.984, 4.35], [3.516, 13.892, 10.438], [3.501, 12.526, 4.694], [4.843, 5.969, 14.072], [9.244, 2.241, 7.48], [12.84, 0.333, 1.553], [0.614, 11.291, 5.978], [0.304, 14.459, 9.17], [8.246, 10.42, 8.732], [4.086, 9.02, 6.356], [1.781, 5.243, 1.561], [7.382, 7.284, 6.483], [12.088, 13.503, 6.282], [7.499, 1.74, 4.537], [9.652, 0.602, 11.803], [4.625, 3.241, 10.703], [12.714, 2.356, 13.05], [1.742, 1.713, 0.781], [9.399, 11.227, 12.134], [6.121, 1.463, 13.415]]}}, "run_times": ["melt and quench on a learned NEP in LAMMPS, and an anneal on PET-MAD-S 1.6, 6 runs (98 to 102 atoms): 662 to 705 s each on 4 vCPUs (Intel Xeon).", "r²SCAN+rVV10 relaxation in VASP, 6 runs (98 to 102 atoms): 417 to 1,875 s each on 16 vCPUs (AMD EPYC, Intel Xeon).", "r²SCAN response to a field in VASP, with no result: 59 s on 16 vCPUs (Intel Xeon).", "r²SCAN+rVV10 elastic constants in VASP, 6 runs (98 to 102 atoms): 742 to 1,023 s each on 16 vCPUs (AMD EPYC, Intel Xeon).", "HSE06 levels in VASP, 4 runs (98 to 102 atoms): 160 to 285 s each on 16 vCPUs (AMD EPYC, Intel Xeon).", "r²SCAN optical spectrum in VASP, 4 runs (98 to 102 atoms): 398 to 866 s each on 16 vCPUs (AMD EPYC, Intel Xeon).", "r²SCAN response to a field in VASP, 3 runs (98 to 102 atoms): 1,648 to 1,952 s each on 16 vCPUs (AMD EPYC, Intel Xeon).", "r²SCAN+rVV10 force constants in VASP, 3 runs (98 to 102 atoms): 415 to 756 s each on 16 vCPUs (AMD EPYC, Intel Xeon)."]}